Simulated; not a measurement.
{"formula": "YPd2Au", "space_group": "P4/mmm", "property": "orbital make-up of the electronic states", "method": {"name": "r²SCAN, with Löwdin's projections of the states", "program": "our DFT code", "known_error": "In our tests on 61 crystals, our DFT code and VASP agreed within 0.05 eV on a centre and 1 point on a share nine times in ten, but another choice of orbitals often changes a share by 10 to 60% of itself, and typically moves a centre by 0.1 eV, or by 0.3 for an early metal's d and 0.7 for a metal's p."}, "notes": ["Our DFT code projects the states on free atoms' orbitals, made orthogonal by Löwdin's method, and our own script averages over energy, so counts and shares are approximate.", "A shell's centre is the mean energy of the middle 80% of its filled states, over all its element's atoms, and its marks are the means around their 10% and 90% points. Its count includes its share of the bonds, so a formally empty shell has one too.", "Energies are from the Fermi level, and states are counted down to −12 eV, or −17 for Y 4d. A shell may have gaps between its marks, so its centre is a mean and needn't be a level. Weight in a distant band can pull a mark far out, and the centre too.", "Densities of states are of both spins, and are converged to about 5%, except beside narrow peaks and in dips. Those at the Fermi level are averaged over about 0.1 eV, so beside a steep edge they take in its tail.", "The d shell of Y is wide enough to take in part of the neighbours' states, so its weight in the filled states and at the Fermi level can be too high.", "These states are calculated without spin–orbit coupling, which would split Au 5d."], "caution": "Some of these results are doubtful; see the notes after them.", "structure": {"cell": {"a": 4.21, "c": 4.018}, "sites": [["Y", "1a", 0, 0, 0], ["Pd", "2e", 0, 0.5, 0.5], ["Au", "1c", 0.5, 0.5, 0]], "relaxed_in": "r²SCAN", "starting_structure": "a calculated one from the Alexandria database"}, "values": {"filled_shells": {"Y 4d": {"electrons_per_atom": 2.0, "centre_eV": -3.89, "lower_mark_eV": -6.3, "upper_mark_eV": -1.3}, "Pd 4d": {"electrons_per_atom": 9.3, "centre_eV": -3.57, "lower_mark_eV": -5.4, "upper_mark_eV": -2.3}, "Au 5d": {"electrons_per_atom": 9.6, "centre_eV": -5.49, "lower_mark_eV": -6.3, "upper_mark_eV": -3.3}}, "states_at_the_fermi_level_per_eV_per_atom": 0.18, "mean_states_per_eV_per_atom_in_ranges_from_the_fermi_level": {"−1.5 to 0 eV": 0.16, "−0.3 to 0 eV": 0.14, "0 to 0.3 eV": 0.23, "0 to 1.5 eV": 0.71}, "shares_at_the_fermi_level_percent": {"Pd 4d": 24, "Y 4d": 17, "Au 5d": 5, "the rest": 54}, "states_at_the_fermi_level_per_eV_per_atom_of_its_element": {"Y 4d": 0.12, "Pd 4d": 0.084, "Au 5d": 0.039}}, "ground_state": {"method": "r²SCAN", "program": "our DFT code", "energy_above_hull_meV_per_atom": 10, "magnetic_order": "none"}, "notes_on_the_results": {"notes": ["Within 1.5 eV of the Fermi level the density of states, per eV and atom and averaged over about 0.1 eV, is highest (1.08) at +1.45 eV. Within 1.5 eV of the Fermi level it is lowest (0.077) at −0.40 eV.", "The rest of the states lies in shells that aren't named, such as most elements' outer s, or in no orbital, as between the atoms. At the Fermi level it is so large that the named shells are a poor description. Most metals' empty p shells aren't projected on, so their neighbours' counts and shares take in part of that weight."]}, "run_times": {"this_property": ["Our DFT code, r²SCAN single point with density of states (4 atoms, 9×9×9 k-mesh, 16×16×16 k-mesh for the density of states): 19 s on 4 vCPUs (AMD EPYC)."]}}